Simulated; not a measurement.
{"formula": "MgAl", "space_group": "P4/mmm", "property": "relaxed structure and formation energy", "method": {"name": "r²SCAN", "program": "our DFT code", "known_error": "On alloys and other crystals with few anions or none in our tests, it missed measured formation enthalpies by 0.05 eV per atom and volumes by 1.5% on average. Its competing phases and elements may have used any of our builds. Put on one zero, their energies agreed within 0.13 meV per atom in nine of ten, but about one magnetic run in fifty ended in another state."}, "notes": ["A learned potential took the relaxation's first steps, and DFT finished it. No distortion of lower symmetry was looked for, except any that an order of spins or orbitals brings, so the crystal may be unstable against one.", "The hull is built from a list of measured and predicted phases of these elements, in the same method. Most of those were relaxed by a learned potential and then loosely by DFT, which in a few left the potential's cell as it was.", "The states at the Fermi level are averaged over about 0.1 eV.", "The formation energy is relative to hcp Mg and fcc Al.", "The relaxed crystal is itself among the listed phases, one from the Materials Project."], "values": {"formation_energy_eV_per_atom": 0.008, "energy_above_hull_meV_per_atom": 24, "cohesive_energy_eV_per_atom": 2.64, "band_gap_eV": 0.0, "states_at_fermi_level_per_eV_per_atom": 0.37, "unenhanced_sommerfeld_coefficient_mJ_per_K2_per_mol_of_atoms": 0.88, "density_g_per_cm3": 2.26, "volume_Å3_per_atom": 18.86, "magnetic_order": "none", "dimensions_of_bonding": 3, "is_polar": false, "nearest_neighbours_Å": {"Al–Al": 2.98, "Mg–Mg": 2.98}, "neighbours": {"Mg": "4 Mg at 2.98 Å and 8 Al at 2.99 Å [cuboctahedron]", "Al": "4 Al at 2.98 Å and 8 Mg at 2.99 Å [cuboctahedron]"}, "lowest_mixture_of_other_formulas": [{"formula": "Mg3Al2", "space_group": "P4_132", "share_of_atoms": 0.625, "formation_energy_eV_per_atom": -0.018, "structure_is_from": "OQMD"}, {"formula": "MgAl2", "space_group": "P6_3/mmc", "share_of_atoms": 0.375, "formation_energy_eV_per_atom": -0.012, "structure_is_from": "the Materials Project"}], "energy_above_that_mixture_meV_per_atom": 24}, "measured": ["Measured on MgAl (phase not stated): band gap 0 eV (metallic, no gap)."], "structure": {"cell": {"a": 2.979, "c": 4.249}, "sites": [["Mg", "1a", 0, 0, 0], ["Al", "1d", 0.5, 0.5, 0.5]], "relaxed_in": "r²SCAN", "before_relaxation": {"source": "a calculated one from the Materials Project", "space_group": "P4/mmm", "cell": {"a": 3, "c": 4.176}, "sites": [["Mg", "1a", 0, 0, 0], ["Al", "1d", 0.5, 0.5, 0.5]]}}, "notes_on_the_results": {"notes": ["Only estimates put some other structures of this formula higher, so one may still be lower. They rest on stored DFT results in VASP's r²SCAN, shifted by a fit to the scale of our DFT code's r²SCAN. Only the shift depends on structures that a learned potential relaxed. The nearest are in space groups Pmma and I4_1/a, and are estimated to lie about 15 and 15 meV per atom higher.", "No moments survive from a start with parallel spins."]}, "run_times": {"relaxation_and_ground_state": ["The learned potential PET-MAD, first guess at the structure, which DFT may not use (2 atoms): 9 s on 4 vCPUs (AMD EPYC).", "Our DFT code, r²SCAN single point, 3 runs (2 atoms): from 4 s (256 k-points, spin-polarised) to 6 s (1,372 k-points, spin-polarised, light settings) on 4 vCPUs (AMD EPYC), summing to 14 s.", "Our DFT code, r²SCAN relaxation, 2 runs (2 atoms): 9 s (2,304 k-points, 5 steps) and 12 s (5,324 k-points, 4 steps) on 4 vCPUs.", "Our DFT code, r²SCAN single point with band energies (2 atoms, 1,210 k-points, bands at 481 k-points): 10 s on 4 vCPUs (AMD EPYC).", "Together these used 3.6 vCPU-minutes."]}}